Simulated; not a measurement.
{"formula": "V4OF11", "space_group": "P1", "property": "effective masses", "method": {"name": "r²SCAN+U without spin–orbit coupling or phonons, as the bare bands' conductivity masses, averaged over each edge's carriers at 300 K", "program": "The DFT code and BoltzTraP2 26.3.1"}, "notes": ["A carrier's mass is the harmonic mean over directions.", "The distance to the next band is the least at one k-point, among the states within 0.1 eV of the edge.", "A density-of-states mass is that of one band with both spins which would hold as many carriers.", "The moments are held in their order, which a real crystal may have lost at 300 K. Another order, even of nearly the same energy, can halve or double a heavy mass.", "Values are capped at 50 mₑ. A heavier mass is only rough, and the interpolation's noise can make it far too light.", "The calculated cell is nearly 4 copies of a smaller one. That folds the bands, so the next band can be the same one, brought from another wavevector.", "These masses can depend strongly on the U, and with the same U two codes differed by a quarter in one of our tests. Real carriers in such a crystal may hop as small polarons, which are left out.", "The remaining notes are on the crystal's structure and ground state.", "In our tests on five chlorides and bromides, the gap in r²SCAN with a U was up to 1.5 eV too narrow. We have tested no fluoride, whose gap may be several eV too narrow.", "r²SCAN+U can choose the wrong magnetic order, or give one to a crystal that really has none."], "caution": "Some of these results are doubtful; see the notes after them.", "structure": {"cell": {"a": 5.093, "b": 5.317, "c": 17.023, "alpha": 83.61, "beta": 81.5, "gamma": 61.84}, "sites": [["V", "1a", 0, 0, 0], ["V", "1a", 0.1046, 0.1292, 0.6315], ["V", "1a", 0.2394, 0.2546, 0.2497], ["V", "1a", 0.3666, 0.4115, 0.8817], ["V", "1a", 0.4842, 0.5057, 0.5026], ["V", "1a", 0.6173, 0.6298, 0.1255], ["V", "1a", 0.7534, 0.7805, 0.7531], ["V", "1a", 0.8605, 0.8799, 0.3758], ["O", "1a", 0.2778, 0.6797, 0.9371], ["O", "1a", 0.935, 0.9595, 0.7164], ["F", "1a", 0.0331, 0.0358, 0.2829], ["F", "1a", 0.0258, 0.4073, 0.1588], ["F", "1a", 0.0251, 0.4428, 0.6916], ["F", "1a", 0.1932, 0.8202, 0.5653], ["F", "1a", 0.2088, 0.8546, 0.0914], ["F", "1a", 0.2113, 0.2144, 0.9661], ["F", "1a", 0.25, 0.6742, 0.4101], ["F", "1a", 0.2697, 0.2946, 0.5378], ["F", "1a", 0.4479, 0.071, 0.8197], ["F", "1a", 0.4658, 0.1015, 0.3407], ["F", "1a", 0.4593, 0.4686, 0.2153], ["F", "1a", 0.4937, 0.9165, 0.667], ["F", "1a", 0.531, 0.5453, 0.788], ["F", "1a", 0.554, 0.9331, 0.1881], ["F", "1a", 0.6856, 0.3278, 0.0619], ["F", "1a", 0.6985, 0.7189, 0.4691], ["F", "1a", 0.7205, 0.3384, 0.5942], ["F", "1a", 0.7695, 0.7986, 0.0363], ["F", "1a", 0.7678, 0.1623, 0.9108], ["F", "1a", 0.7772, 0.1967, 0.4382], ["F", "1a", 0.9305, 0.5706, 0.315], ["F", "1a", 0.9744, 0.5824, 0.8424]], "relaxed_in": "r²SCAN+U (U = 1 eV on V)", "starting_structure": "a calculated one from the Materials Project"}, "values": {"electron_mass_mₑ": 34, "electron_masses_by_direction_mₑ": {"at 10° from [1−10]": 15, "at 7° from [110]": 49, "normal to the ab plane": "over 50"}, "electron_density_of_states_mass_mₑ": 7.6, "effective_density_of_conduction_states_at_300_K_per_cm3": 5.3e+20, "distance_to_the_next_conduction_band_of_its_spin_eV": 0.02, "distance_to_the_conduction_bottom_of_the_other_spin_eV": 1.15, "hole_mass_mₑ": 18, "hole_masses_by_direction_mₑ": {"at 4° from a": 8.5, "at 5° from the normal to the ac plane": 22, "normal to the ab plane": "over 50"}, "hole_density_of_states_mass_mₑ": 6.2, "effective_density_of_valence_states_at_300_K_per_cm3": 3.8e+20, "distance_to_the_next_valence_band_of_its_spin_eV": 0.04, "distance_to_the_valence_top_of_the_other_spin_eV": 2.94}, "ground_state": {"method": "r²SCAN+U", "program": "dft", "energy_above_hull_meV_per_atom": 0, "magnetic_order": "ferromagnetic", "kind_of_order_is_decided_in_this_method": false}, "notes_on_the_results": {"notes": ["Electrons: 14.6 mₑ at 10° from [1−10], 48.8 at 7° from [110] and 16000 normal to the ab plane, with a harmonic mean of 33.6. Their density-of-states mass, that of one band with both spins which would hold as many carriers as all their valleys do, is 7.64 mₑ. At the edge's own wavevector, the next band of its spin lies 0.12 eV higher. Among the states within 0.1 eV of the edge, that vertical distance falls to about 0.02 eV. The other spin's edge lies about 1.15 eV higher.", "Holes: 8.51 mₑ at 4° from a, 22.5 at 5° from the normal to the ac plane and 3800 normal to the ab plane, with a harmonic mean of 18.5. Their density-of-states mass, that of one band with both spins which would hold as many carriers as all their valleys do, is 6.16 mₑ. At the edge's own wavevector, the next band of its spin lies 0.08 eV lower. Among the states within 0.1 eV of the edge, that vertical distance falls to about 0.04 eV. The other spin's edge lies about 2.94 eV lower.", "The gap of these bands, 1.27 eV, is well under HSE06's, 2.78, but HSE06 can overstate the gaps of such compounds, so either may be the nearer.", "The remaining notes are on the crystal's structure and ground state.", "The magnetic order is undecided, since the lowest states are too close to rank with confidence."], "on_the_method": {"known_error": "We have no test on magnets or on bands as narrow as its electrons' and holes', whose masses depend strongly on the functional and the U, and whose real carriers often hop as small polarons."}}, "run_times": {"this_property": ["r²SCAN+U single point with band energies, 4 runs (32 atoms, 112 k-points, spin-polarised): from 3.4 min (bands at 320 k-points) to 5.7 min (bands at 130 k-points) on 16 vCPUs, summing to 18 min.", "BoltzTraP2, band interpolation and Boltzmann transport (32 atoms, 18 bands, 158 irreducible k-points): 7 s on 4 vCPUs (AMD EPYC).", "Together these used 4.8 vCPU-hours."]}}